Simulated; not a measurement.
{"formula": "Sr2Rh4ZnSn3", "space_group": "P-4m2", "property": "Bader charges", "method": {"name": "r²SCAN, with Bader's analysis of the density", "program": "our DFT code", "known_error": "In our tests on over 100 crystals, our DFT code's and VASP's mean charges of an element differed by 0.01 e in the median, and by about 0.3 e at most, in perchlorates, where our DFT code's match a calculation with all the electrons."}, "notes": ["Sites are numbered by element in the order of the structure's list, and are given only where an element's atoms differ by 0.05 e or more.", "A Bader charge is not an oxidation state: in a salt it's usually smaller, and in an alloy it also counts how the atoms share the space.", "Our own script averages the atoms' charges, and gives any maximum of the density on a bond between two like atoms of a non-metal or metalloid to those atoms.", "Electrons between the atoms, as in an electride, count as an atom's unless the density has a maximum there.", "The values leave out spin–orbit coupling."], "structure": {"cell": {"a": 4.475, "c": 10.68}, "sites": [["Sr", "2g", 0, 0.5, 0.2508], ["Rh", "1a", 0, 0, 0], ["Rh", "1b", 0.5, 0.5, 0], ["Rh", "2g", 0, 0.5, 0.6244], ["Zn", "1c", 0.5, 0.5, 0.5], ["Sn", "1d", 0, 0, 0.5], ["Sn", "2g", 0, 0.5, 0.8715]], "relaxed_in": "r²SCAN", "starting_structure": "a calculated one from the Alexandria database"}, "values": {"mean_charges_e": {"Sr": 1.41, "Rh": -0.93, "Zn": 0.21, "Sn": 0.23}, "charges_of_unlike_sites_e": {"Rh1": -0.78, "Rh2": -0.78, "Rh3": -1.08, "Sn1": 0.26, "Sn2": 0.21}, "mean_basin_volumes_Å3": {"Sr": 18.6, "Rh": 23.6, "Zn": 16.1, "Sn": 22.1}}, "ground_state": {"method": "r²SCAN", "program": "our DFT code", "energy_above_hull_meV_per_atom": 20, "magnetic_order": "none"}, "run_times": {"this_property": ["Our DFT code, r²SCAN single point with Bader charges (10 atoms, 384 k-points): 44 s on 4 vCPUs (AMD EPYC)."]}}